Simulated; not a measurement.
{"material": "amorphous Zr₅₈Si₄₂ oxide", "family": "amorphous high-κ oxides", "design": {"base": "Zr", "second": "Si", "second_percent": 42, "third": null, "third_percent": 0, "fourth": null, "fourth_percent": 0, "nitrogen": 0}, "nominal_atomic_percent": {"O": 66.67, "Si": 14.0, "Zr": 19.33}, "method": "One cell of this glass, which learned potentials quenched from the melt and DFT then relaxed. One cell's values scatter about the glass's. Springs kept the hot anions from pairing. So fast a quench leaves more disorder than a real glass has, and the composition may really crystallise or unmix. VASP then calculated the cells in r²SCAN+rVV10 at one k-point, without spin. A cell counts as relaxed if no force is over 0.15 eV/Å. A learned potential proposes how the ions follow a strain or a field, and directions in which it slides are pinned. That can leave one cell's modulus a fifth too high. The moduli are Voigt's averages, an upper bound. Neighbours are counted within 1.32 times the cation's usual distance to its three nearest anions, and their means are over the cations. The mean bond length averages each kind of bond's median. The formation energy is from the elements' crystals and molecules, whose runs had their own cutoff and k-meshes, with no correction. The electrons' responses are plain r²SCAN's. The spectrum is of independent electrons on a finer mesh, with the empty bands raised by HSE06's shift. Tauc's line is fitted where α is 30,000 to 200,000 per cm, and no gap is given where it ends well below the cells' lowest transitions. The index is at 633 nm, from ε∞ in a finite field, with that spectrum's dispersion.", "check_against_measurements": {"summary": "Against measurements on dense films and bulk glasses of oxides and oxynitrides, this method's mean error, and its root-mean-square error in a change, were: density 1% low and 5% (45 cases); Young's modulus 18% low and 21% (29 cases); index 1% high and 3% (34 cases); dielectric constant κ 3% low and 37% (76 cases); Tauc gap 13% low and 23% (31 cases, and 1 with no value). Over amorphous materials of all sorts, they were 1% high and 2% for 50 bond lengths, and 1% high and 13% for 53 coordination numbers. No formation energy or thermal conductivity was compared.", "properties": {"density": {"bar": "met", "least_change_taken_as_resolved": "12%"}, "Young's modulus": {"bar": "missed, with an error in a change of 21% (23% among films), against a bar of 11% and 64% for predicting no change", "least_change_taken_as_resolved": "26%"}, "refractive index": {"bar": "missed, with an error in a change of 4.1% among films, against a bar of 3.5% and 19% for predicting no change", "least_change_taken_as_resolved": "7%"}, "dielectric constant κ": {"bar": "missed, with an error in a change of 37% (45% among films), against a bar of 15% and 90% for predicting no change", "least_change_taken_as_resolved": "57%"}, "Tauc gap": {"bar": "missed, with an error in a change of 23%, against a bar of 9% and 39% for predicting no change", "least_change_taken_as_resolved": "26%"}, "mean bond length": {"bar": "missed, with an error in a change of 2.7% among films, against a bar of 2% and 22% for predicting no change", "least_change_taken_as_resolved": "4%"}, "mean coordination number": {"bar": "missed, with an error in a change of 13% (15% among films), against a bar of 10% and 69% for predicting no change", "least_change_taken_as_resolved": "17%"}}}, "known_limit": "In the comparison with measurements, five of nine films with much La or Zr had a calculated κ of 1.6 to 1.8 times the measured one, though two of LaLuO₃ had a third too little. So a rise in κ that comes from adding either may not be real.", "atoms_in_the_cell": {"O": 66, "Si": 14, "Zr": 19}, "density_g_per_cm3": 4.171, "youngs_modulus_gpa": 108.897, "mean_coordination": 5.394, "mean_bond_length_angstrom": 1.977, "formation_energy_ev_per_atom": -3.34, "bulk_modulus_gpa": 84.093, "shear_modulus_gpa": 42.4, "failures": [], "structure_from_the_learned_potential": {"cubic_cell_side_angstrom": 10.833, "positions_angstrom": {"O": [[1.635, 2.647, 8.214], [2.091, 5.125, 4.192], [10.344, 6.102, 4.097], [8.737, 8.381, 8.569], [6.851, 0.302, 7.213], [8.975, 2.594, 1.12], [6.33, 5.862, 7.975], [7.203, 4.911, 10.074], [7.747, 2.214, 5.167], [1.569, 9.723, 5.384], [1.719, 1.587, 3.105], [8.078, 5.935, 2.248], [7.338, 0.332, 10.63], [4.642, 6.481, 5.717], [0.904, 4.697, 6.517], [3.087, 8.187, 6.865], [8.38, 1.641, 8.743], [2.224, 10.481, 7.507], [6.37, 3.049, 8.275], [3.185, 7.959, 1.456], [8.714, 8.549, 3.079], [10.181, 1.147, 4.316], [7.606, 9.751, 5.137], [2.423, 7.591, 4.035], [0.779, 5.666, 2.032], [4.098, 1.385, 1.861], [8.171, 8.041, 0.52], [2.211, 3.615, 10.496], [6.734, 7.352, 4.397], [4.427, 1.855, 10.01], [5.596, 9.571, 1.568], [8.952, 7.659, 5.716], [0.868, 5.856, 9.498], [2.486, 10.042, 10.684], [9.411, 5.716, 0.101], [0.569, 8.803, 8.196], [4.662, 4.467, 9.543], [0.717, 1.388, 10.358], [6.308, 4.65, 4.809], [4.017, 1.799, 4.343], [5.921, 7.786, 9.776], [0.941, 9.53, 2.765], [3.455, 7.505, 9.444], [5.179, 10.503, 5.245], [9.702, 10.478, 7.225], [10.047, 10.207, 9.9], [10.417, 3.598, 9.697], [8.731, 4.641, 5.698], [3.241, 3.695, 2.395], [10.195, 2.612, 6.907], [0.867, 7.365, 6.304], [6.083, 3.455, 1.221], [4.248, 1.165, 7.432], [3.307, 5.634, 7.648], [7.114, 0.432, 2.848], [3.658, 5.484, 0.638], [4.751, 10.252, 9.373], [9.499, 0.099, 1.497], [5.969, 8.68, 7.013], [9.357, 5.758, 8.338], [4.835, 6.048, 3.164], [8.102, 3.562, 3.219], [0.093, 3.516, 3.707], [3.338, 10.069, 3.648], [1.546, 2.171, 5.621], [0.029, 8.078, 0.67]], "Si": [[9.942, 9.436, 8.447], [1.595, 8.897, 6.905], [0.601, 5.059, 3.531], [3.229, 2.219, 2.988], [0.861, 3.117, 6.841], [10.24, 5.259, 9.605], [7.695, 3.832, 4.795], [5.676, 6.128, 4.52], [2.023, 9.141, 3.882], [6.13, 4.51, 8.878], [8.048, 8.277, 4.555], [6.388, 9.961, 6.191], [0.652, 2.077, 4.206], [1.041, 2.849, 9.761]], "Zr": [[4.264, 8.733, 0.015], [4.264, 3.423, 0.555], [3.344, 0.478, 5.884], [9.944, 6.097, 6.29], [9.311, 1.25, 10.437], [3.035, 6.191, 2.399], [2.813, 5.59, 9.606], [7.828, 4.346, 1.181], [8.747, 1.29, 6.786], [0.64, 9.835, 0.811], [5.066, 0.044, 3.068], [6.132, 1.152, 8.979], [2.516, 6.268, 5.88], [8.688, 1.62, 3.0], [7.674, 9.782, 1.293], [4.811, 7.303, 7.811], [9.727, 6.974, 1.96], [7.753, 7.015, 9.608], [3.089, 0.483, 9.172]]}}, "structure_relaxed_by_dft": {"cubic_cell_side_angstrom": 10.82, "positions_angstrom": {"O": [[1.644, 2.65, 8.213], [2.103, 5.104, 4.197], [10.351, 6.096, 4.108], [8.725, 8.366, 8.549], [6.848, 0.302, 7.201], [8.949, 2.589, 1.121], [6.316, 5.857, 7.96], [7.192, 4.898, 10.059], [7.734, 2.213, 5.16], [1.547, 9.721, 5.376], [1.719, 1.575, 3.097], [8.084, 5.938, 2.266], [7.326, 0.334, 10.616], [4.636, 6.502, 5.707], [0.911, 4.699, 6.516], [3.092, 8.212, 6.851], [8.37, 1.645, 8.733], [2.189, 10.487, 7.503], [6.364, 3.039, 8.243], [3.162, 7.958, 1.458], [8.718, 8.541, 3.068], [10.169, 1.133, 4.326], [7.61, 9.763, 5.114], [2.397, 7.576, 4.032], [0.787, 5.649, 2.03], [4.092, 1.373, 1.859], [8.157, 8.019, 0.512], [2.206, 3.615, 10.504], [6.741, 7.357, 4.396], [4.423, 1.852, 9.993], [5.598, 9.541, 1.578], [8.966, 7.674, 5.713], [0.859, 5.822, 9.457], [2.485, 10.031, 10.671], [9.408, 5.691, 0.111], [0.571, 8.788, 8.21], [4.656, 4.459, 9.535], [0.738, 1.37, 10.349], [6.292, 4.654, 4.807], [4.017, 1.79, 4.342], [5.903, 7.779, 9.762], [0.913, 9.513, 2.76], [3.439, 7.509, 9.432], [5.167, 10.477, 5.239], [9.7, 10.466, 7.209], [10.019, 10.202, 9.89], [10.398, 3.565, 9.695], [8.717, 4.642, 5.69], [3.237, 3.691, 2.394], [10.186, 2.617, 6.908], [0.873, 7.363, 6.311], [6.074, 3.461, 1.23], [4.245, 1.136, 7.424], [3.312, 5.645, 7.644], [7.098, 0.439, 2.831], [3.663, 5.485, 0.635], [4.743, 10.235, 9.357], [9.486, 0.104, 1.495], [6.007, 8.658, 6.994], [9.324, 5.727, 8.333], [4.842, 6.069, 3.147], [8.093, 3.56, 3.212], [0.09, 3.503, 3.709], [3.321, 10.058, 3.652], [1.55, 2.17, 5.618], [0.03, 8.061, 0.645]], "Si": [[9.928, 9.427, 8.438], [1.584, 8.901, 6.906], [0.61, 5.045, 3.533], [3.23, 2.215, 2.988], [0.866, 3.117, 6.838], [10.217, 5.229, 9.595], [7.678, 3.832, 4.785], [5.674, 6.141, 4.513], [2.002, 9.13, 3.873], [6.122, 4.499, 8.853], [8.057, 8.282, 4.546], [6.389, 9.951, 6.176], [0.654, 2.062, 4.203], [1.049, 2.839, 9.761]], "Zr": [[4.259, 8.729, 0.019], [4.262, 3.414, 0.551], [3.325, 0.467, 5.87], [9.927, 6.094, 6.293], [9.306, 1.267, 10.42], [3.036, 6.192, 2.396], [2.811, 5.593, 9.598], [7.823, 4.348, 1.187], [8.736, 1.295, 6.776], [0.641, 9.822, 0.798], [5.065, 0.033, 3.071], [6.12, 1.143, 8.964], [2.521, 6.266, 5.876], [8.683, 1.606, 3.0], [7.666, 9.764, 1.279], [4.808, 7.314, 7.798], [9.731, 6.968, 1.961], [7.737, 7.003, 9.589], [3.074, 0.493, 9.165]]}}, "run_times": ["melt and quench on the learned potential PET-MAD-S 1.6 (with VASP's single points, to correct its pressure), 6 runs (99 to 102 atoms): 4,792 to 7,466 s each on 4 vCPUs (AMD EPYC).", "r²SCAN+rVV10 relaxation in VASP, 6 runs (99 to 102 atoms): 285 to 832 s each on 16 vCPUs (AMD EPYC, Intel Xeon).", "r²SCAN response to a field in VASP, 4 runs (99 to 102 atoms): 1,248 to 2,572 s each on 16 vCPUs (AMD EPYC).", "r²SCAN+rVV10 force constants in VASP, 4 runs (99 to 102 atoms): 447 to 760 s each on 16 vCPUs (AMD EPYC, Intel Xeon).", "r²SCAN+rVV10 elastic constants in VASP, 6 runs (99 to 102 atoms): 599 to 1,340 s each on 16 vCPUs (AMD EPYC, Intel Xeon).", "HSE06 levels in VASP, 4 runs (99 to 102 atoms): 155 to 342 s each on 16 vCPUs (AMD EPYC).", "r²SCAN optical spectrum in VASP, 4 runs (99 to 102 atoms): 582 to 1,940 s each on 16 vCPUs (AMD EPYC)."]}